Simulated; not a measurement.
{"formula": "TlYbInTe3", "space_group": "Cmcm", "property": "orbital make-up of the electronic states", "method": {"name": "r²SCAN+rVV10, with Löwdin's projections of the states", "program": "our DFT code", "known_error": "In our tests on 61 crystals, our DFT code and VASP agreed within 0.05 eV on a centre and 1 point on a share nine times in ten, but another choice of orbitals often changes a share by 10 to 60% of itself, and typically moves a centre by 0.1 eV, or by 0.3 for an early metal's d and 0.7 for a metal's p."}, "notes": ["Our DFT code projects the states on free atoms' orbitals, made orthogonal by Löwdin's method, and our own script averages over energy, so counts and shares are approximate.", "A shell's centre is the mean energy of the middle 80% of its filled states, over all its element's atoms, and its marks are the means around their 10% and 90% points. Its count includes its share of the bonds, so a formally empty shell has one too.", "Densities of states are of both spins, and are converged to about 5%, except beside narrow peaks and in dips. Those at the Fermi level are averaged over about 0.1 eV, so beside a steep edge they take in its tail.", "The rest of the states lies in shells that aren't named, such as most elements' outer s, or in no orbital, as between the atoms. Most metals' empty p shells aren't projected on, so their neighbours' counts and shares take in part of that weight.", "The d shell of Yb is wide enough to take in part of the neighbours' states, so its weight in the filled states and at the Fermi level can be too high.", "The remaining notes are on the crystal's structure and ground state.", "r²SCAN binds trivalent Yb too weakly, by about 0.6 eV for each Yb atom beyond its usual error, and divalent YbCl₂ by 0.4, in our tests against measurement."], "caution": "The crystal's structure or ground state is in some doubt; see the notes after the results.", "values": {"filled_shells": {"Tl 6s": {"electrons_per_atom": 1.9, "centre_eV": -5.99, "lower_mark_eV": -7.1, "upper_mark_eV": -2.5}, "Tl 6p": {"electrons_per_atom": 1.0, "centre_eV": null, "lower_mark_eV": null, "upper_mark_eV": -2.0}, "Yb 5d": {"electrons_per_atom": 1.6, "centre_eV": null, "lower_mark_eV": null, "upper_mark_eV": -2.2}, "Yb 4f": {"electrons_per_atom": 13.8, "centre_eV": -0.24, "lower_mark_eV": -0.3, "upper_mark_eV": -0.1}, "In 5s": {"electrons_per_atom": 1.1, "centre_eV": -7.24, "lower_mark_eV": -12.4, "upper_mark_eV": -4.5}, "In 5p": {"electrons_per_atom": 1.8, "centre_eV": null, "lower_mark_eV": null, "upper_mark_eV": -2.8}, "Te 5s": {"electrons_per_atom": 1.7, "centre_eV": -11.78, "lower_mark_eV": -12.7, "upper_mark_eV": -8.3}, "Te 5p": {"electrons_per_atom": 4.4, "centre_eV": -3.17, "lower_mark_eV": -5.5, "upper_mark_eV": -2.0}}, "states_at_the_fermi_level_per_eV_per_atom": null, "mean_states_per_eV_per_atom_in_ranges_from_the_fermi_level": {"−1.5 to 0 eV": 1.55, "−0.3 to 0 eV": 6.27, "0 to 0.3 eV": 0.24, "0 to 1.5 eV": 0.38}, "shares_at_the_fermi_level_percent": {"Yb 4f": 90, "Te 5p": 4, "In 5s": 2, "Tl 6p": 2, "In 5p": 1, "Yb 5d": 1, "the rest": 1}, "states_at_the_fermi_level_per_eV_per_atom_of_its_element": null}, "structure": {"cell": {"a": 4.506, "b": 15.149, "c": 11.757}, "sites": [["Tl", "4c", 0, 0.24, 0.25], ["Yb", "4a", 0, 0, 0], ["In", "4c", 0, 0.5352, 0.25], ["Te", "4c", 0, 0.918, 0.25], ["Te", "8f", 0, 0.3604, 0.5566]], "relaxed_in": "r²SCAN+rVV10", "starting_structure": "a calculated one from the Open Quantum Materials Database"}, "ground_state": {"method": "r²SCAN+rVV10", "program": "our DFT code", "energy_above_hull_meV_per_atom": 54, "magnetic_order": "ferromagnetic", "kind_of_order_is_decided_in_this_method": false}, "notes_on_the_results": {"notes": ["Part of Tl 6p lies far down, among the s bands, which pull its lower mark down to −12.0 eV, and can pull its centre too, which comes out at −4.67 eV, so neither is given as a value.", "Part of Yb 5d lies far down, among the s bands, which pull its lower mark down to −11.9 eV, and can pull its centre too, which comes out at −5.36 eV, so neither is given as a value.", "Part of In 5p lies far down, among the s bands, which pull its lower mark down to −12.0 eV, and can pull its centre too, which comes out at −5.68 eV, so neither is given as a value.", "Energies are from the Fermi level, and states are counted down to −12 eV, or −17 for Tl 6s, Tl 6p, Yb 5d, In 5s, In 5p, Te 5s and Te 5p. A shell may have gaps between its marks, so its centre is a mean and needn't be a level. Weight in a distant band can pull a mark far out, and the centre too.", "No value is given for the states at the Fermi level, since the states vary too steeply with energy there for an average to describe them.", "Within 1.5 eV of the Fermi level the density of states, per eV and atom and averaged over about 0.1 eV, is highest (9.19) at −0.25 eV. It stays above half of that from −0.38 to −0.12 eV. Unaveraged, it is under 0.002, as in a gap or a very light band, from about −1.46 to −0.46 eV.", "These states are calculated without spin–orbit coupling, which would split In 5p, Te 5p, Tl 6p and Yb 4f.", "The remaining notes are on the crystal's structure and ground state.", "The magnetic order is undecided, since no order with opposed spins was tried. DFT often gives a metal weak moments that the real one lacks, so this one's may not be real.", "r²SCAN puts ytterbium's filled 4f states too high, which often closes a gap, and then makes its magnetic order unreliable. In that functional the crystal's electrons nearly fill whole bands, so the real one may well be a semiconductor.", "Its moment on Yb probably comes from its 4f states lying too high, since divalent Yb has none."]}, "run_times": {"this_property": ["Our DFT code, r²SCAN+rVV10 single point with density of states (12 atoms, 192 k-points, 1,350-point k-mesh for the density of states, spin-polarised): 5.0 min on 16 vCPUs (Intel Xeon)."]}}